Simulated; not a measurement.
{"formula": "Mg2TiCo5B2", "space_group": "P4/mbm", "property": "magnetic ground state among collinear orders", "method": {"name": "r²SCAN", "program": "dft", "known_error": "On metals of V to Ni other than oxides and halides in our tests, it told rightly whether a magnet has a net moment or is an antiferromagnet in 82 of 96, made strong magnets' net moments 14% too large on average, and gave moments to 13 of 22 that have no magnetic order. Its competing phases and elements may have used any of our builds. Put on one zero, their energies agreed within 0.13 meV per atom in nine of ten, but about one magnetic run in fifty ended in another state."}, "notes": ["r²SCAN puts the magnetic metals Cr, Fe and Co too low in energy beside many of their compounds, so one that has been made can seem unstable, most of all where that element is among its competing phases."], "caution": "Some of these results are doubtful; see the notes after them.", "structure": {"cell": {"a": 8.784, "c": 2.799}, "sites": [["Mg", "4g", 0.1774, 0.6774, 0], ["Ti", "2a", 0, 0, 0], ["Co", "2c", 0, 0.5, 0.5], ["Co", "8j", 0.0685, 0.2224, 0.5], ["B", "4g", 0.3792, 0.8792, 0]], "relaxed_in": "r²SCAN", "starting_structure": "a calculated one from the Alexandria database"}, "values": {"magnetic_order": "none", "kind_of_order_is_decided_in_this_method": true, "net_moment_μB_per_formula_unit": 0.0, "list_of_orders": [{"order": "no moments", "energy_meV_per_magnetic_atom": -1.3}, {"order": "parallel spins on Co1 (0.4 μB on Co)", "energy_meV_per_magnetic_atom": 0}, {"order": "spins opposed in half of the Co1–Co1 pairs at 6.21 Å (0.3 μB on Co)", "energy_meV_per_magnetic_atom": 0.5}]}, "ground_state": {"method": "r²SCAN", "program": "dft", "energy_above_hull_meV_per_atom": 158}, "notes_on_the_results": {"notes": ["By their coarse meshes of k-points, the list's energies can be several meV off.", "This is the lowest state found from eight collinear starts. The list's distances and energies, per magnetic atom, are from rougher runs with fewer k-points, on the structure relaxed from parallel spins. With the two compared states relaxed and with the full k-points, this state lies 1.7 meV per magnetic atom below the state whose large Co spins are parallel. The atoms that count as magnetic here are 1/5 of the Co."]}}